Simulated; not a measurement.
{"formula": "Sr3Pd2Sn3", "space_group": "C2/m", "property": "optical response and colour of a metal", "method": {"name": "r²SCAN", "program": "dft", "known_error": "In our tests on 21 metals, its reflectance near 633 nm missed the measured one by 4 percentage points in the median, but by 19 to 28 in copper, TiN and AuAl₂, and in an earlier test by 38 in VN."}, "notes": ["The spectrum is that of independent particles, without local fields or spin–orbit coupling. The free electrons' damping isn't calculated, but taken as 0.1 eV. The transitions between bands are smeared by 0.1 eV, and their lifetimes, which would smooth peaks and dips, are left out.", "A reflectance is a flat surface's at normal incidence, and the colour is that of its mirror reflection in daylight. They and ε are means over polarisations. The film is free-standing and has that mean ε, and the sunlight is AM1.5G. The sphere is far smaller than the wavelength, and a value for a range is a mean over photon energy.", "The lowest plasmon is taken as the first energy at which ε₁ rises through zero with an ε₂ under 2, or under 5 if that zero is sharp. The strongest peak of energy loss can lie far higher. Over 8 eV ε₁ often grazes zero, so the plasmon can be many eV wide, and another zero could have counted. Its energy hasn't been tested against measurement."], "values": {"unscreened_plasma_energy_of_free_electrons_eV": 3.49, "least_unscreened_plasma_energy_over_polarisations_eV": 2.44, "polarisation_of_plasmon_and_onset": "in the direction in which the crystal conducts best", "lowest_plasmon_eV": 11.26, "interband_onset_eV": null, "reflectance_percent": {"450 nm": 44, "550 nm": 54, "633 nm": 55, "650 nm": 56}, "permittivity_at_633_nm": {"ε1": -5.0, "ε2": 12}, "interband_ε2": {"0.5 eV": 51, "0.75 eV": 42, "1 eV": 33, "1.25 eV": 24, "1.5 eV": 18, "2 eV": 11, "3 eV": 6.1, "5 eV": 5.9}, "plasmonic_quality_−ε1/ε2_at_633_nm": 0.42, "colour_CIELAB": {"L*": 78, "a*": -3, "b*": 9, "C*": 10}, "sunlight_absorbed_by_an_opaque_piece_percent": 42, "daylight_through_a_10_nm_film_percent": 39, "width_of_hyperbolic_range_eV": 0.0, "absorption_of_a_small_sphere_in_water_um2_per_um3": {"400 to 700 nm": 30, "700 to 1350 nm": 6.8}, "mean_interband_ε2_from_800_to_2500_nm": 33}, "structure": {"cell": {"a": 17.484, "b": 4.7, "c": 5.596, "beta": 100.57}, "sites": [["Sr", "2a", 0, 0, 0], ["Sr", "4i", 0.155, 0, 0.573], ["Pd", "4i", 0.2173, 0, 0.0944], ["Sn", "2d", 0, 0.5, 0.5], ["Sn", "4i", 0.3561, 0, 0.9302]], "relaxed_in": "r²SCAN", "starting_structure": "a calculated one from the Alexandria database"}, "ground_state": {"method": "r²SCAN", "program": "dft", "energy_above_hull_meV_per_atom": 65, "magnetic_order": "none"}, "notes_on_the_results": {"notes": ["The free electrons' plasma energy is 3.49 eV (4.2 at 18° from a, 3.6 along b and 2.4 at 29° from c). The plasmon is given for light polarised in the direction in which the crystal conducts best. That polarisation's ε₁ first rises through zero at 4.30 eV, but with an ε₂ of 4.6 that is too damped to count as a plasmon. With such a loss a zero counts only if its width is under a fifth of its energy, and this one's width is 2.30 eV. The lowest zero that is sharp, or has little loss, is the plasmon at 11.26 eV.", "For light polarised in the direction in which the crystal conducts best, the ε₂ of the transitions between bands is already over 1 at 0.3 eV, the lowest energy that is looked at, so no onset is given. A clear window, in which it stays under 1 just above the plasmon, is looked for only where the plasmon lies under 5 eV.", "At 633 nm, by axis, ε is −8.3 + 14i at 12° from c, −6.1 + 11i at 23° from a and −0.73 + 11i along b. Depending on the polarisation, the reflectance runs from 46 to 62%, a contrast of 17 points by the unrounded values.", "The absorption of a small sphere of it in water has no strong, clear peak between 0.5 and 5 eV, but rises to 80 μm² per μm³ by 5 eV. The sphere's plasmon needs ε₁ near −3.5 and a small ε₂.", "From 2.54 eV to 5.09 eV, ε₁ is negative for one polarisation and positive for another, and that is the widest of several such stretches. But to count as hyperbolic it has to be larger in size than ε₂ in both, and no such range is 0.05 eV wide. Within that stretch it comes nearest at 3.12 eV, where ε is −2.4 + 4.9i at 34° from a and 1.7 + 7.8i along b.", "The remaining notes are on the crystal's structure and ground state.", "Another structure of this formula, one from Alexandria in space group Cmcm, lies 21 meV per atom below the crystal."]}, "run_times": {"this_property": ["r²SCAN single point with independent-particle optics (8 atoms, 280 k-points, 140-point k-mesh for the optics, 142 bands, k·p interpolation between the k-points): 3.5 min on 4 vCPUs (Intel Xeon)."]}}